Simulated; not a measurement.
{"formula": "Hg2ZnS3", "space_group": "Cmc2_1", "property": "self-trapping of a carrier as a small polaron", "of": {"carrier": "hole"}, "method": {"name": "r²SCAN supercell at one k-point, searched from several distortions in PBEsol, with the carrier's self-interaction avoided by taking its energy from an orbital of the distorted, neutral cell and its forces from a run with a twentieth of it", "program": "VASP 6.6.1, with our DFT code for the permittivities", "known_error": "In 34 cases in oxides and halides, of which only three were free holes, it agreed with measurement on whether a carrier traps itself."}, "notes": ["A starting distortion around a single atom was calculated for S and Hg, and for no other element. The valence-band top is mixed with Hg's 5d levels, which r²SCAN puts too high. That favours a free hole, so a hole that would trap itself may have been missed.", "The values leave out spin–orbit coupling."], "caution": "The crystal's structure or ground state is in some doubt; see the notes after the results.", "values": {"trapping_energy_eV": 0.0}, "structure": {"cell": {"a": 12.163, "b": 7.035, "c": 6.626}, "sites": [["Hg", "8b", 0.1621, 0.1712, 0], ["Zn", "4a", 0, 0.3397, 0.4985], ["S", "4a", 0, 0.3579, 0.8524], ["S", "8b", 0.1558, 0.1774, 0.3876]], "relaxed_in": "r²SCAN", "starting_structure": "a calculated one from the Alexandria database"}, "ground_state": {"method": "r²SCAN", "program": "our DFT code", "energy_above_hull_meV_per_atom": 27, "magnetic_order": "none"}, "notes_on_the_results": {"notes": ["The supercell has 48 atoms, and its images lie 9.7 Å apart. In that cell, at one mean-value k-point, away from Γ, VASP relaxed five starting distortions with PBEsol, in which none bound the hole, and then the likeliest of them with r²SCAN. In r²SCAN, at that k-point, the undistorted cell's highest filled orbital is 70% on S, 21% on Hg and 9% on Zn, counting only what lies within spheres about the atoms.", "No self-trapped hole was found. From the likeliest starting structure it spread too far to count as localised in both functionals, even when the forces that it exerts on the atoms were artificially increased. So the trapping energy is given as 0. A large polaron, wider than the cell, isn't ruled out.", "The remaining notes are on the crystal's structure and ground state.", "Without spin–orbit coupling, a narrow gap in r²SCAN of a compound of Sb, Te, Hg or Tl can be too wide as well as too narrow."]}, "run_times": {"this_property": ["Our DFT code, r²SCAN single point (12 atoms, 36 k-points): 11 s on 4 vCPUs (AMD EPYC).", "Our DFT code, r²SCAN DFPT Γ-point phonons, permittivity and Born charges with their ground state (12 atoms, 126 k-points, further k-points of its own for the field's response): 1.8 min on 16 vCPUs (AMD EPYC)."]}}